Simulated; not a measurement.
{"formula": "PbLaO2(NO3)", "space_group": "Cm", "property": "Bader charges", "method": {"name": "r²SCAN+rVV10, with Bader's analysis of the density", "program": "our DFT code", "known_error": "In our tests on over 100 crystals, our DFT code's and VASP's mean charges of an element differed by 0.01 e in the median, and by about 0.3 e at most, in perchlorates, where our DFT code's match a calculation with all the electrons."}, "notes": ["Sites are numbered by element in the order of the structure's list, and are given only where an element's atoms differ by 0.05 e or more.", "A Bader charge is not an oxidation state: in a salt it's usually smaller, and in an alloy it also counts how the atoms share the space.", "Our own script averages the atoms' charges, and gives any maximum of the density on a bond between two like atoms of a non-metal or metalloid to those atoms.", "The values leave out spin–orbit coupling.", "The remaining notes are on the crystal's structure and ground state.", "The gap in r²SCAN+rVV10 is typically 20 to 30% too narrow, by our tests."], "values": {"mean_charges_e": {"Pb": 1.34, "La": 2.17, "N": 0.9, "O": -0.88}, "charges_of_unlike_sites_e": {"O1": -1.3, "O2": -0.53, "O3": -1.3, "O4": -0.64}, "mean_basin_volumes_Å3": {"Pb": 24.5, "La": 18.9, "N": 5.5, "O": 14.0}}, "structure": {"cell": {"a": 13.417, "b": 4.651, "c": 3.843, "beta": 96.89}, "sites": [["Pb", "2a", 0, 0, 0], ["La", "2a", 0.3388, 0, 0.4246], ["N", "2a", 0.6865, 0, 0.7545], ["O", "2a", 0.4322, 0, 0.9668], ["O", "2a", 0.6177, 0, 0.5101], ["O", "2a", 0.8982, 0, 0.4605], ["O", "4b", 0.2221, 0.2668, 0.8789]], "relaxed_in": "r²SCAN+rVV10", "starting_structure": "a calculated one from the Materials Project"}, "ground_state": {"method": "r²SCAN+rVV10", "program": "our DFT code", "energy_above_hull_meV_per_atom": 63, "magnetic_order": "none"}, "run_times": {"this_property": ["Our DFT code, r²SCAN+rVV10 single point with Bader charges (8 atoms, 320 k-points): 58 s on 4 vCPUs (Intel Xeon)."]}}